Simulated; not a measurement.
{"material": "P6₃/mmc Lu(0001) on Pm-3m LaZn(111)", "family": "joints between two conductors", "design": {"substrate": "LaZn", "film": "Lu", "fit": 1}, "method": "One abrupt interface between two stoichiometric slabs in vacuum, at 0 K, with the film strained to the substrate. Indices are on the axes of each space group's standard setting. Each crystal was relaxed beforehand in r²SCAN+rVV10 in VASP. The learned potential PET-MAD ranked its faces and endings, and with D3 chose the arrangement, and but for magnetic metals and some other magnets set the film's thinning and inner displacements and each slab's far face, which DFT holds as they are. r²SCAN+rVV10 in our DFT code (PAW, 480 eV, dipole correction) relaxed up to 6 Å on each side of the interface, and the same atoms of each slab alone, for up to three pairs of endings. The values are those of the pair with the highest work of separation less the cost of its two cuts, which is the potential's less what the bare slabs gain in DFT.", "check_against_measurements": {"summary": "The works were compared with published values for 30 pairs. The 6 pairs of solid elements, whose values rest on estimated surface energies, were 0.27 J/m² off (root mean square), but the 24 of a metal on a carbide, nitride or boride, mostly measured as liquid drops and then raised by 28% (the median by which the solid metals' calculated surface energies exceed their liquids' measured surface tensions), were 1.3 J/m² too high on average, and their differences hardly beat predicting none (1.15 against 1.26 J/m²). The work functions of 41 faces, nearly all of elements, were 0.31 eV off, and 0.11 eV too low on average. Works between other compounds, and the distance, are unchecked. About a fifth of the library was added after this comparison: most of its magnets, ordered alloys and semimetals, every crystal of over 24 atoms, and those with Pr, Nd or a noble gas.", "properties": {"work of separation": {"bar": "missed, with an error in a change of 1.18 J/m², against a bar of 0.45 and 1.44 for predicting no change", "least_change_taken_as_resolved": "1.45 J/m²"}, "contact potential": {"bar": "missed, with an error in a change of 0.41 eV, against a bar of 0.30 and 0.82 for predicting no change", "least_change_taken_as_resolved": "0.45 eV"}}}, "known_limit": "Where our DFT code holds a lanthanide's 4f shell in the core, it uses pslibrary's PAW files with an added f projector. That projector was set by agreement with VASP, so a repeat in VASP isn't wholly independent.", "warnings": ["The 4f electrons of Lu are held in the core, as for a trivalent atom, by pslibrary's PAW files with an added f projector that was set by agreement with VASP.", "Nothing tests whether the two crystals would react, or whether this interface could be grown. Other faces, endings or oxygen contents can give very different values."], "caution": "Some of these results are doubtful; see the notes after them.", "substrate": {"formula": "LaZn", "space_group": "Pm-3m", "lattice_lengths_A": [3.736, 3.736, 3.736], "face": "(111)", "cells_in_the_ending": 1, "outer_planes_before_relaxing": "Zn, La at 1.1 Å, Zn at 2.2 Å", "bare_work_function_eV": 3.23}, "film": {"formula": "Lu", "space_group": "P6_3/mmc", "lattice_lengths_A": [3.5, 3.5, 5.46], "face": "(0001)", "cells_in_the_ending": 1, "outer_planes_before_relaxing": "Lu, Lu at 2.7 Å", "note": "The lattice lengths are the unstrained crystal's, and the bare levels the strained film's.", "bare_work_function_eV": 3.67}, "fit": "7 cells of Lu(0001) on 3 of LaZn(111), with [1-540] along [1-21], in 72.5 Å² and 71 atoms; the film is strained by −1.2% and −1.2% in the plane and +0.8% along its normal", "values": {"work_of_separation_J_per_m2": 2.22, "shortest_distance_across_A": 2.74, "contact_potential_eV": 0.45}, "standard_errors": {}, "definitions": {"work_of_separation_J_per_m2": "The energy to part the interface into two relaxed slabs, with the film still strained.", "shortest_distance_across_A": "The shortest distance between an atom of the substrate and one of the film.", "contact_potential_eV": "The film's work function less the substrate's, on the bare faces that join."}, "search": ["the learned potential PET-MAD, with D3's dispersion, relaxed 32 placings of 2 pairs of endings, and has a work of separation of 2.19 J/m² for this one", "LaZn ends, before relaxing and in one cell of its face, in Zn, La at 1.1 Å, Zn at 2.2 Å", "Lu ends, before relaxing and in one cell of its face, in Lu, Lu at 2.7 Å"], "other_endings": ["in the same DFT with LaZn ending in La, Zn at 1.1 Å, La at 2.2 Å, which ranks 0.23 J/m² behind: contact potential +1.16 eV and work of separation 2.01 J/m² (its joined cell's furthest atom, of Zn, moved 0.91 Å)"], "bonding": "shortest distance across 2.74 Å (Lu–Zn, the film's atom first); contacts within 1.17 times their covalent radii and 0.7 Å of both atoms' shortest: Lu–Zn 16.5 per nm² at 2.74–3.35 Å, Lu–La 4.1 per nm² at 3.34–3.43 Å", "structure": {"cell_A": [[0.0, 9.152, 0.0], [-7.926, -4.576, 0.0], [0.0, 0.0, 38.4]], "symbols": "La Zn La Zn La Zn La Zn La Zn La Zn La Zn La Zn La Zn La Zn La Zn La Zn La Zn La Zn La Zn La Zn La Zn La Zn Lu Lu Lu Lu Lu Lu Lu Lu Lu Lu Lu Lu Lu Lu Lu Lu Lu Lu Lu Lu Lu Lu Lu Lu Lu Lu Lu Lu Lu Lu Lu Lu Lu Lu Lu", "substrate_atoms": 36, "positions_from_the_learned_potential_A": [[-5.29, -0.01, 7.05], [-5.29, 3.04, 7.94], [-2.64, 1.52, 9.06], [-5.29, -0.0, 10.08], [-5.29, 3.05, 11.19], [-2.64, 1.53, 12.23], [-5.28, -0.0, 13.31], [-5.03, 2.97, 14.49], [-2.38, 1.28, 15.41], [-5.4, -0.01, 16.63], [-4.8, 3.24, 17.75], [-2.43, 1.09, 18.48], [-0.01, 9.14, 7.05], [-0.01, 3.04, 7.94], [-5.29, 6.1, 9.06], [-0.0, -0.0, 10.08], [-0.01, 3.05, 11.19], [-5.28, -3.05, 12.23], [-7.93, 4.58, 13.31], [-0.04, 3.35, 14.43], [-5.7, -3.18, 15.39], [-7.92, 4.57, 17.8], [-0.43, 3.4, 17.55], [-5.85, -2.78, 18.37], [-2.65, 4.56, 7.05], [-2.65, 7.62, 7.94], [-0.0, 6.1, 9.06], [-2.65, 4.58, 10.08], [-2.65, -1.53, 11.19], [-0.0, 6.1, 12.23], [-2.64, 4.58, 13.31], [-2.89, 7.44, 14.5], [-7.85, 1.98, 15.39], [-2.72, 4.73, 16.14], [-2.77, 7.25, 17.71], [-7.57, 1.79, 18.37], [-2.1, -0.75, 31.35], [-0.21, -0.08, 28.71], [-2.1, -0.73, 25.97], [-0.21, -0.07, 23.29], [-2.05, -0.77, 20.72], [-4.37, 5.79, 31.35], [-2.48, 6.46, 28.71], [-4.36, 5.8, 25.97], [-2.45, 6.43, 23.31], [-4.32, 5.8, 20.64], [-0.97, 5.14, 31.35], [-7.01, 1.23, 28.71], [-0.96, 5.15, 25.97], [-6.97, 1.21, 23.19], [-1.02, 5.11, 20.58], [-6.63, 3.18, 31.35], [-4.74, 3.84, 28.71], [-6.63, 3.19, 25.97], [-4.76, 3.87, 23.32], [-6.65, 3.26, 20.61], [-3.24, 2.52, 31.35], [-1.34, 3.19, 28.71], [-3.23, 2.53, 25.97], [-1.35, 3.17, 23.29], [-3.26, 2.54, 20.74], [-7.77, -2.71, 31.35], [-5.87, -2.04, 28.71], [-7.76, -2.7, 25.97], [-5.89, -1.99, 23.19], [-7.83, -2.76, 20.51], [-5.5, -0.09, 31.35], [-3.61, 0.57, 28.71], [-5.49, -0.08, 25.97], [-3.65, 0.54, 23.26], [-5.46, -0.05, 19.98]], "relaxed_positions_A": [[-5.29, -0.01, 7.05], [-5.29, 3.04, 7.94], [-2.64, 1.52, 9.06], [-5.29, -0.0, 10.08], [-5.29, 3.05, 11.19], [-2.64, 1.53, 12.23], [-5.28, 0.0, 13.31], [-5.16, 3.05, 14.41], [-2.59, 1.38, 15.37], [-5.4, 0.02, 16.63], [-4.79, 3.14, 17.74], [-2.32, 1.16, 18.62], [-0.01, 9.14, 7.05], [-0.01, 3.04, 7.94], [-5.29, 6.1, 9.06], [-0.0, -0.0, 10.08], [-0.01, 3.05, 11.19], [-5.28, -3.05, 12.23], [-7.93, 4.58, 13.31], [-0.01, 3.23, 14.37], [-5.45, -3.07, 15.41], [-7.85, 4.49, 17.83], [-0.3, 3.16, 17.48], [-5.79, -3.0, 18.51], [-2.65, 4.56, 7.05], [-2.65, 7.62, 7.94], [-0.0, 6.1, 9.06], [-2.65, 4.58, 10.08], [-2.65, -1.53, 11.19], [0.0, 6.1, 12.23], [-2.64, 4.58, 13.31], [-2.73, 7.5, 14.44], [-7.8, 1.79, 15.42], [-2.59, 4.74, 16.22], [-2.73, 7.43, 17.73], [-7.61, 1.72, 18.44], [-2.09, -0.76, 31.52], [-0.2, -0.1, 28.88], [-2.08, -0.75, 26.14], [-0.16, -0.08, 23.4], [-2.07, -0.81, 20.88], [-4.36, 5.77, 31.52], [-2.46, 6.44, 28.88], [-4.35, 5.79, 26.14], [-2.41, 6.39, 23.46], [-4.35, 5.75, 20.8], [-0.96, 5.12, 31.52], [-6.99, 1.21, 28.88], [-0.95, 5.13, 26.14], [-6.94, 1.2, 23.22], [-1.09, 5.01, 20.52], [-6.62, 3.16, 31.52], [-4.73, 3.83, 28.88], [-6.61, 3.17, 26.14], [-4.75, 3.85, 23.5], [-6.68, 3.29, 20.6], [-3.22, 2.5, 31.52], [-1.33, 3.17, 28.88], [-3.22, 2.52, 26.14], [-1.34, 3.17, 23.43], [-3.37, 2.41, 20.92], [-7.75, -2.73, 31.52], [-5.86, -2.06, 28.88], [-7.74, -2.71, 26.14], [-5.87, -1.99, 23.32], [-7.88, -2.78, 20.59], [-5.49, -0.11, 31.52], [-3.6, 0.56, 28.88], [-5.48, -0.1, 26.14], [-3.61, 0.51, 23.48], [-5.53, -0.14, 19.98]], "largest_force_eV_per_A": 0.074}, "notes_on_the_results": {"warnings": ["The joined cell has rearranged, moving an atom of Zn in LaZn by 1.3 Å, and another search could end elsewhere."]}, "run_times": ["structure search with the learned potential PET-MAD and D3 (71 atoms): 103 s on 16 vCPUs (AMD EPYC).", "r²SCAN+rVV10 relaxation of a slab in our DFT code, 3 runs (35 to 71 atoms): 100 to 1,748 s each on 16 vCPUs (AMD EPYC, Intel Xeon).", "r²SCAN+rVV10 single point of a slab in our DFT code, 3 runs (35 to 71 atoms): 59 to 855 s each on 16 vCPUs (AMD EPYC, Intel Xeon).", "r²SCAN+rVV10 relaxation of a slab in our DFT code, 2 runs (36 atoms): 114 to 120 s each on 16 vCPUs (Intel Xeon).", "r²SCAN+rVV10 single point of a slab in our DFT code, 2 runs (36 atoms): 40 to 61 s each on 16 vCPUs (Intel Xeon)."]}